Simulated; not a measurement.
{"formula": "BiScMoO6", "space_group": "P-31c", "property": "refractive index and optical absorption", "method": {"name": "r²SCAN by independent particles, moved to HSE06's gap, without excitons, local fields, phonons or spin–orbit coupling", "program": "dft", "known_error": "In our tests on 54 crystals with direct gaps over 1.2 eV, it missed the refractive index measured below the gap by 3% on average, while Abbe numbers were about a quarter too high, and absorption near the edge was often only half the measured."}, "notes": ["If p, d or f levels of Bi form a band edge, spin–orbit coupling mixes them, which can brighten a weak or forbidden transition, though not one that parity forbids, and can shrink the spread between polarisations.", "The onsets share the error of HSE06's gap. In our tests on 150 semiconductors to which it gave 1 to 4 eV, HSE06 missed the measured gap by 0.3 eV on average, and was up to about 1 eV too narrow in ionic ones.", "The remaining notes are on the crystal's structure and ground state.", "With spin–orbit coupling a gap in r²SCAN is usually too narrow, so it needn't be nearer the real one than the gap without."], "caution": "Some of these results are doubtful; see the notes after them.", "structure": {"cell": {"a": 5.303, "c": 9.745}, "sites": [["Bi", "2b", 0, 0, 0], ["Sc", "2c", "1/3", "2/3", 0.25], ["Mo", "2d", "2/3", "1/3", 0.25], ["O", "12i", 0.0238, 0.3769, 0.6398]], "relaxed_in": "r²SCAN", "starting_structure": "a calculated one from the Alexandria database"}, "values": {"refractive_index_at_long_wavelengths": 2.54, "electronic_permittivity": 6.45, "refractive_index_at_589_nm": 2.8, "birefringence_at_long_wavelengths": 0.013, "birefringence_at_589_nm": 0.005, "abbe_number": null, "onset_of_direct_absorption_at_1_per_μm_eV": 2.36, "onset_above_band_gap_eV": 0.68, "onset_of_direct_absorption_at_10_per_μm_eV": 2.95, "direct_absorption_at_589_nm_per_μm": 0, "efficiency_of_an_ideal_solar_cell_0.5_μm_thick_by_direct_absorption_percent": 9.9}, "ground_state": {"method": "r²SCAN", "program": "dft", "energy_above_hull_meV_per_atom": 75, "magnetic_order": "none"}, "notes_on_the_results": {"notes": ["Every transition is moved up by 0.68 eV, which makes the least direct gap 2.26 eV, as in HSE06. The band gap in HSE06 is 1.68 eV, and without phonons nothing is absorbed between the two.", "The transition across r²SCAN's least direct gap, at Γ, is weak: its Kane energy 2|p|²/m is 0.51 eV, as a mean over polarisations (0.76 across c and 0.00 along c). That is summed over the 2 transitions within about 0.03 eV of the lowest. The first transition at that point whose mean Kane energy is 1 eV or more lies 1.94 eV higher.", "Some polarisation reaches 1 per μm at 2.29 eV, and at 2.65 eV all of them do, a spread of 0.36 eV. By axis, it is first reached at 2.29 eV across c and 2.65 eV along c.", "Up to 9 eV, the mean ε₂, smoothed, has peaks of 6.9 at 3.3 eV, 8.1 at 4.3 eV and 6.5 at 7.1 eV.", "The mean index rises by 0.2951 from 656 to 486 nm, for an Abbe number of 6.1, which doesn't count, since the crystal absorbs at or near those wavelengths.", "Sunlight (AM1.5G) offers 23.1 mA/cm² above the band gap of 1.68 eV, of which a film 500 nm thick on a mirror, with no reflection at its front, absorbs 7.9 by direct transitions. With only the radiative loss of a perfect absorber with that gap, a film's efficiency would be 9.9%. With so indirect a gap a real film also absorbs with a phonon's help, as silicon does, and could be far more efficient.", "Spin–orbit coupling, which is left out, narrows the least direct gap by 0.29 eV, and may move the onsets by as much. The absorption at 589 nm could then be much stronger.", "The remaining notes are on the crystal's structure and ground state.", "At its size, the gap in r²SCAN is typically 20 to 40% too narrow, by our tests, and can be under half the real one."]}, "run_times": {"this_property": ["HSE06 single point with band energies (18 atoms, 75 k-points, bands at 2 k-points): 45 s on 16 vCPUs (AMD EPYC).", "r²SCAN single point with independent-particle optics, 2 runs (18 atoms, 75 k-points): 15 s (1 k-point for the optics, 46 empty bands) and 5.5 min (73 empty bands) on 4 vCPUs (AMD EPYC).", "Together these used 35 vCPU-minutes."]}}